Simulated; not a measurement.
{"formula": "Sr2SnO4", "space_group": "I4/mmm", "property": "infrared spectrum", "method": {"name": "r²SCAN, from the harmonic vibrations at Γ and the Born charges", "program": "dft", "known_error": "In our tests of r²SCAN on 200 measured infrared and Raman lines of 41 crystals, half of the frequencies were within 1.6% and nine in ten within 7%, soft ones worst, but no intensity was compared with a measurement."}, "notes": ["By symmetry, the optical modes are 2A1g + 2Eg, seen in Raman spectra alone; 3A2u + 4Eu, seen in infrared spectra alone; and B2u, seen in neither.", "The lines are at their harmonic, transverse frequencies. Stability away from Γ wasn't calculated. Only some are described one by one, mostly the strongest. Intensities are areas, averaged over directions and for a mole of the formula as it's written. A relative one has the largest as 100, and is null where symmetry forbids the line. Brackets give the direction of the field that is absorbed. Only the main shares of the kinetic energy are given. A line with no motion named may still stretch bonds.", "The values leave out spin–orbit coupling.", "The remaining notes are on the crystal's structure and ground state.", "The gap in r²SCAN is typically 20 to 30% too narrow, by our tests."], "caution": "Some of these results are doubtful; see the notes after them.", "structure": {"cell": {"a": 4.057, "c": 12.623}, "sites": [["Sr", "4e", 0, 0, 0.3537], ["Sn", "2a", 0, 0, 0], ["O", "4c", 0, 0.5, 0], ["O", "4e", 0, 0, 0.1633]], "relaxed_in": "r²SCAN", "starting_structure": "a calculated one from the Materials Project"}, "values": {"infrared_active_lines": 7, "strongest_line_cm-1": 258, "its_intensity_km_per_mol": 1216, "total_intensity_km_per_mol": 4709, "highest_polar_longitudinal_frequency_cm-1": 775, "lines": [{"frequency_cm-1": 91, "symmetry": "Eg", "relative_intensity": null, "raman_active": true, "kinetic_energy": "Sr 96%"}, {"frequency_cm-1": 101, "symmetry": "Eu (⊥ c)", "relative_intensity": 66, "raman_active": false, "kinetic_energy": "Sr 45%, O 36%, Sn 18%"}, {"frequency_cm-1": 182, "symmetry": "A2u (∥ c)", "relative_intensity": 22, "raman_active": false, "kinetic_energy": "Sr 50%, Sn 31%, O 19%"}, {"frequency_cm-1": 202, "symmetry": "Eu (⊥ c)", "relative_intensity": 5, "raman_active": false, "kinetic_energy": "O 81%"}, {"frequency_cm-1": 258, "symmetry": "Eu (⊥ c)", "relative_intensity": 100, "raman_active": false, "kinetic_energy": "O 71%, Sn 29%"}, {"frequency_cm-1": 329, "symmetry": "A2u (∥ c)", "relative_intensity": 52, "raman_active": false, "kinetic_energy": "O 68%, Sn 32%"}, {"frequency_cm-1": 555, "symmetry": "A2u (∥ c)", "relative_intensity": 57, "raman_active": false, "kinetic_energy": "O 95%", "motion": "stretches Sn–O"}, {"frequency_cm-1": 712, "symmetry": "Eu (⊥ c)", "relative_intensity": 85, "raman_active": false, "kinetic_energy": "O 94%", "motion": "stretches Sn–O"}], "all_absorbing_lines_cm-1": [101, 182, 202, 258, 329, 555, 712], "their_relative_intensities": [66, 22, 5, 100, 52, 57, 85]}, "ground_state": {"method": "r²SCAN", "program": "dft", "energy_above_hull_meV_per_atom": 6, "magnetic_order": "none"}, "notes_on_the_results": {"notes": ["The second strongest line, at 712 cm⁻¹, is 85% as strong as the strongest, so a small error could make them change places.", "The Born charges, as means over directions and each element's atoms, are 2.45 for Sr, 4.06 for Sn and −2.24 for O.", "The remaining notes are on the crystal's structure and ground state.", "The crystal lies 6 meV per atom above another structure of this formula, one from the Materials Project in space group P4_2/ncm."]}, "run_times": {"this_property": ["r²SCAN DFPT Γ-point phonons, permittivity and Born charges with their ground state (7 atoms, 100 k-points, 240-point k-mesh for the field's response in a reduced basis): 5.1 min on 4 vCPUs (AMD EPYC)."]}}